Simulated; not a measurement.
{"material": "P-6m2 TaN(10-11) on Pnma CoB(110)", "family": "joints between two conductors", "design": {"substrate": "CoB", "film": "TaN P-6m2", "fit": 1}, "method": "One abrupt interface between two stoichiometric slabs in vacuum, at 0 K, with the film strained to the substrate. Indices are on the axes of each space group's standard setting. Each crystal was relaxed beforehand in r²SCAN+rVV10 in VASP. The learned potential PET-MAD ranked its faces and endings, and with D3 chose the arrangement, and but for magnetic metals and some other magnets set the film's thinning and inner displacements and each slab's far face, which DFT holds as they are. r²SCAN+rVV10 in our DFT code (PAW, 480 eV, dipole correction) relaxed up to 6 Å on each side of the interface, and the same atoms of each slab alone, for up to three pairs of endings. The values are those of the pair with the highest work of separation less the cost of its two cuts, which is the potential's less what the bare slabs gain in DFT.", "check_against_measurements": {"summary": "The works were compared with published values for 30 pairs. The 6 pairs of solid elements, whose values rest on estimated surface energies, were 0.27 J/m² off (root mean square), but the 24 of a metal on a carbide, nitride or boride, mostly measured as liquid drops and then raised by 28% (the median by which the solid metals' calculated surface energies exceed their liquids' measured surface tensions), were 1.3 J/m² too high on average, and their differences hardly beat predicting none (1.15 against 1.26 J/m²). The work functions of 41 faces, nearly all of elements, were 0.31 eV off, and 0.11 eV too low on average. Works between other compounds, and the distance, are unchecked. About a fifth of the library was added after this comparison: most of its magnets, ordered alloys and semimetals, every crystal of over 24 atoms, and those with Pr, Nd or a noble gas.", "properties": {"work of separation": {"bar": "missed, with an error in a change of 1.18 J/m², against a bar of 0.45 and 1.44 for predicting no change", "least_change_taken_as_resolved": "1.45 J/m²"}, "contact potential": {"bar": "missed, with an error in a change of 0.41 eV, against a bar of 0.30 and 0.82 for predicting no change", "least_change_taken_as_resolved": "0.45 eV"}}}, "warnings": ["Nothing tests how far the two crystals would react in time, or whether this interface could be grown. Other faces, endings or oxygen contents can give very different values."], "substrate": {"formula": "CoB", "space_group": "Pnma", "lattice_lengths_A": [5.106, 3.041, 3.88], "face": "(110)", "cells_in_the_ending": 1, "outer_planes_before_relaxing": "Co, B₂ at 0.5 Å, Co at 0.9 Å, Co at 1.3 Å", "on_the_relaxed_bare_face": "each element's outermost atom lies at a depth of 0.0 Å for Co and 0.2 Å for B", "bare_work_function_eV": 5.24}, "film": {"formula": "TaN", "space_group": "P-6m2", "lattice_lengths_A": [2.931, 2.931, 2.881], "face": "(10-11)", "cells_in_the_ending": 1, "outer_planes_before_relaxing": "Ta, N at 0.3 Å, Ta at 1.9 Å, N at 2.2 Å", "on_the_relaxed_bare_face": "each element's outermost atom lies at a depth of 0.0 Å for Ta and 0.3 Å for N", "note": "The lattice lengths are the unstrained crystal's, and the bare levels the strained film's.", "bare_work_function_eV": 4.14}, "fit": "4 cells of TaN(10-11) on 2 of CoB(110), with [1-210] along [1-10], in 46.1 Å² and 120 atoms; the film is strained by +1.4% and +1.1% in the plane and −0.4% along its normal", "values": {"work_of_separation_J_per_m2": 4.98, "shortest_distance_across_A": 2.03, "contact_potential_eV": -1.1}, "standard_errors": {"work_of_separation_J_per_m2": 0.03, "contact_potential_eV": 0.04, "shortest_distance_across_A": 0.08}, "definitions": {"work_of_separation_J_per_m2": "The energy to part the interface into two relaxed slabs, with the film still strained.", "shortest_distance_across_A": "The shortest distance between an atom of the substrate and one of the film.", "contact_potential_eV": "The film's work function less the substrate's, on the bare faces that join.", "standard_errors": "Rough allowances for tied endings, a field in a slab, charge in r²SCAN's bands or a semimetal's gap on the k-mesh. They aren't statistical, and leave out the method's own error."}, "search": ["the learned potential PET-MAD, with D3's dispersion, relaxed 32 placings of 2 pairs of endings, and has a work of separation of 4.78 J/m² for this one", "CoB ends, before relaxing and in one cell of its face, in Co, B₂ at 0.5 Å, Co at 0.9 Å, Co at 1.3 Å", "TaN ends, before relaxing and in one cell of its face, in Ta, N at 0.3 Å, Ta at 1.9 Å, N at 2.2 Å"], "other_endings": ["in the same DFT with CoB ending in B, Co at 0.4 Å, Co at 0.8 Å, B₂ at 1.2 Å (the cut goes through a plane of B₂, and leaves it partly filled, with B), which ranks 0.16 J/m² behind: contact potential −1.17 eV and work of separation 4.93 J/m², with a bare work function of 5.31 eV for CoB and N–Co nearest across (its joined cell's furthest atom, of B, moved 1.32 Å; less sure, for a rearranged joined cell)", "another pair of endings ties with the first, in this ranking or in the potential's alone, so its values could have come first"], "bonding": "shortest distance across 2.03 Å (N–Co, the film's atom first); contacts within 1.17 times their covalent radii and 0.7 Å of both atoms' shortest: N–Co 4.3 per nm² at 2.03–2.06 Å, Ta–B 10.8 per nm² at 2.20–2.92 Å, Ta–Co 17.3 per nm² at 2.51–3.10 Å", "structure": {"cell_A": [[0.0, 5.943, 0.0], [-7.76, 0.0, 0.0], [0.0, 0.0, 36.0]], "symbols": "Co B B Co Co B B Co Co B B Co Co B B Co Co B B Co Co B B Co Co B B Co Co B B Co Co B B Co Co B B Co Co B B Co Co B B Co Co B B Co Co B B Co Co B B Co Co B B Co N Ta N Ta N Ta N Ta N Ta N Ta N Ta N Ta N Ta N Ta N Ta N Ta N Ta N Ta N Ta N Ta N Ta N Ta N Ta N Ta N Ta N Ta N Ta N Ta N Ta N Ta N Ta N Ta", "substrate_atoms": 64, "positions_from_the_learned_potential_A": [[-2.4, 4.02, 6.58], [-0.45, 3.43, 6.75], [-2.46, 0.01, 6.93], [-0.49, 5.38, 7.35], [-3.38, 1.72, 7.62], [-1.46, 1.13, 7.85], [-3.38, 3.73, 8.22], [-1.43, 3.07, 8.57], [-2.42, 5.48, 8.97], [-0.47, 4.84, 9.31], [-2.43, 1.54, 9.46], [-0.49, 0.91, 9.86], [-3.4, 3.25, 10.23], [-1.47, 2.59, 10.61], [-3.4, 5.28, 10.79], [-1.45, 4.64, 11.15], [-2.43, 1.03, 11.54], [-0.5, 0.38, 11.9], [-2.41, 3.08, 12.09], [-0.49, 2.43, 12.44], [-3.39, 4.76, 12.84], [-1.45, 4.13, 13.26], [-3.4, 0.84, 13.39], [-1.49, 0.2, 13.76], [-2.41, 2.58, 14.13], [-0.52, 1.92, 14.44], [-2.38, 4.53, 14.85], [-0.42, 3.92, 15.27], [-3.38, 0.24, 15.45], [-1.42, 5.66, 15.84], [-3.48, 2.35, 15.96], [-1.42, 1.76, 16.29], [-6.28, 4.02, 6.58], [-4.33, 3.43, 6.75], [-6.34, 0.01, 6.93], [-4.37, 5.38, 7.35], [-7.26, 1.72, 7.62], [-5.34, 1.13, 7.85], [-7.26, 3.73, 8.22], [-5.31, 3.07, 8.57], [-6.3, 5.48, 8.97], [-4.35, 4.84, 9.31], [-6.31, 1.54, 9.46], [-4.37, 0.91, 9.86], [-7.28, 3.25, 10.23], [-5.35, 2.59, 10.61], [-7.28, 5.28, 10.79], [-5.33, 4.64, 11.15], [-6.31, 1.03, 11.54], [-4.36, 0.39, 11.91], [-6.3, 3.08, 12.07], [-4.36, 2.42, 12.46], [-7.29, 4.77, 12.86], [-5.33, 4.13, 13.2], [-7.31, 0.85, 13.33], [-5.33, 0.2, 13.74], [-6.29, 2.56, 14.08], [-4.36, 1.9, 14.49], [-6.28, 4.53, 14.74], [-4.35, 3.91, 15.08], [-7.29, 0.24, 15.3], [-5.3, 5.56, 15.77], [-7.22, 2.22, 15.77], [-5.41, 1.53, 16.26], [-0.44, 4.09, 29.42], [-1.93, 5.57, 29.17], [-2.52, 4.09, 27.61], [-0.31, 4.09, 27.31], [-0.83, 5.57, 25.7], [-2.48, 4.09, 25.41], [-3.0, 5.58, 23.84], [-0.78, 5.58, 23.52], [-1.29, 4.09, 21.96], [-2.95, 5.57, 21.62], [-7.33, 5.58, 20.06], [-1.26, 4.08, 19.73], [-1.73, 5.53, 18.28], [-3.38, 1.11, 17.88], [-4.32, 2.6, 29.42], [-5.81, 4.09, 29.17], [-6.4, 2.6, 27.61], [-4.19, 2.6, 27.31], [-4.71, 4.09, 25.7], [-6.36, 2.6, 25.41], [-6.88, 4.09, 23.84], [-4.66, 4.09, 23.52], [-5.16, 2.61, 21.96], [-6.82, 4.09, 21.63], [-3.45, 4.08, 20.04], [-5.09, 2.63, 19.72], [-5.63, 4.11, 18.24], [-7.35, 5.55, 17.74], [-0.44, 1.12, 29.42], [-1.93, 2.6, 29.17], [-2.52, 1.12, 27.61], [-0.31, 1.12, 27.31], [-0.83, 2.6, 25.7], [-2.48, 1.12, 25.41], [-3.0, 2.6, 23.84], [-0.78, 2.6, 23.52], [-1.28, 1.11, 21.96], [-2.94, 2.6, 21.63], [-7.33, 2.6, 20.1], [-1.22, 1.09, 19.75], [-1.7, 2.53, 18.21], [-3.42, 4.1, 17.64], [-4.32, 5.57, 29.42], [-5.81, 1.12, 29.17], [-6.4, 5.57, 27.61], [-4.19, 5.57, 27.31], [-4.71, 1.12, 25.7], [-6.36, 5.58, 25.41], [-6.88, 1.12, 23.84], [-4.66, 1.12, 23.52], [-5.17, 5.57, 21.95], [-6.82, 1.12, 21.63], [-3.45, 1.11, 20.08], [-5.13, 5.56, 19.69], [-5.6, 1.17, 18.22], [-7.3, 2.65, 17.91]], "relaxed_positions_A": [[-2.4, 4.02, 6.58], [-0.45, 3.43, 6.75], [-2.46, 0.01, 6.93], [-0.49, 5.38, 7.35], [-3.38, 1.72, 7.62], [-1.46, 1.13, 7.85], [-3.38, 3.73, 8.22], [-1.43, 3.07, 8.57], [-2.42, 5.48, 8.97], [-0.47, 4.84, 9.31], [-2.43, 1.54, 9.46], [-0.49, 0.91, 9.86], [-3.4, 3.25, 10.23], [-1.47, 2.59, 10.61], [-3.4, 5.28, 10.79], [-1.45, 4.64, 11.15], [-2.43, 1.03, 11.54], [-0.5, 0.4, 11.9], [-2.43, 3.1, 12.08], [-0.5, 2.46, 12.46], [-3.38, 4.79, 12.87], [-1.45, 4.15, 13.25], [-3.39, 0.88, 13.38], [-1.45, 0.23, 13.79], [-2.43, 2.61, 14.15], [-0.52, 1.96, 14.47], [-2.41, 4.6, 14.84], [-0.47, 4.04, 15.2], [-3.4, 0.29, 15.49], [-1.44, 5.74, 15.88], [-3.47, 2.39, 15.95], [-1.46, 1.87, 16.3], [-6.28, 4.02, 6.58], [-4.33, 3.43, 6.75], [-6.34, 0.01, 6.93], [-4.37, 5.38, 7.35], [-7.26, 1.72, 7.62], [-5.34, 1.13, 7.85], [-7.26, 3.73, 8.22], [-5.31, 3.07, 8.57], [-6.3, 5.48, 8.97], [-4.35, 4.84, 9.31], [-6.31, 1.54, 9.46], [-4.37, 0.91, 9.86], [-7.28, 3.25, 10.23], [-5.35, 2.59, 10.61], [-7.28, 5.28, 10.79], [-5.33, 4.64, 11.15], [-6.31, 1.03, 11.54], [-4.37, 0.4, 11.9], [-6.31, 3.09, 12.07], [-4.38, 2.46, 12.46], [-7.28, 4.78, 12.87], [-5.33, 4.16, 13.21], [-7.28, 0.88, 13.35], [-5.33, 0.24, 13.75], [-6.29, 2.6, 14.12], [-4.38, 1.93, 14.5], [-6.29, 4.6, 14.76], [-4.35, 3.98, 15.1], [-7.26, 0.34, 15.45], [-5.31, 5.65, 15.78], [-7.23, 2.39, 15.79], [-5.39, 1.67, 16.32], [-0.44, 4.01, 29.48], [-1.92, 5.49, 29.23], [-2.52, 4.01, 27.67], [-0.3, 4.01, 27.36], [-0.83, 5.49, 25.76], [-2.47, 4.01, 25.47], [-2.99, 5.49, 23.9], [-0.77, 5.49, 23.58], [-1.3, 4.01, 22.0], [-2.96, 5.49, 21.69], [-7.35, 5.49, 20.1], [-1.27, 4.0, 19.79], [-1.75, 5.45, 18.34], [-3.4, 1.04, 17.92], [-4.32, 2.52, 29.48], [-5.8, 4.01, 29.23], [-6.4, 2.52, 27.67], [-4.18, 2.52, 27.36], [-4.71, 4.01, 25.76], [-6.35, 2.52, 25.47], [-6.87, 4.01, 23.9], [-4.65, 4.01, 23.58], [-5.17, 2.53, 22.01], [-6.83, 4.01, 21.69], [-3.48, 4.01, 20.08], [-5.12, 2.56, 19.79], [-5.65, 4.04, 18.3], [-7.39, 5.47, 17.82], [-0.44, 1.04, 29.48], [-1.92, 2.52, 29.23], [-2.52, 1.04, 27.67], [-0.3, 1.04, 27.36], [-0.83, 2.52, 25.76], [-2.47, 1.04, 25.47], [-2.99, 2.52, 23.9], [-0.77, 2.52, 23.58], [-1.29, 1.03, 22.01], [-2.95, 2.52, 21.69], [-7.34, 2.53, 20.15], [-1.25, 1.0, 19.81], [-1.74, 2.45, 18.26], [-3.47, 4.01, 17.76], [-4.32, 5.49, 29.48], [-5.8, 1.04, 29.23], [-6.4, 5.49, 27.67], [-4.18, 5.49, 27.36], [-4.71, 1.04, 25.76], [-6.35, 5.49, 25.47], [-6.87, 1.04, 23.9], [-4.65, 1.04, 23.58], [-5.17, 5.5, 21.99], [-6.83, 1.04, 21.69], [-3.46, 1.03, 20.12], [-5.14, 5.5, 19.76], [-5.63, 1.11, 18.26], [-7.32, 2.53, 17.98]], "largest_force_eV_per_A": 0.055}, "run_times": ["structure search with the learned potential PET-MAD and D3 (120 atoms): 192 s on 16 vCPUs (Intel Xeon).", "r²SCAN+rVV10 relaxation of a slab in our DFT code, 5 runs (56 to 120 atoms): 49 to 317 s each on 16 vCPUs (AMD EPYC).", "r²SCAN+rVV10 single point of a slab in our DFT code, 5 runs (56 to 120 atoms): 42 to 218 s each on 16 vCPUs (AMD EPYC, Intel Xeon)."]}